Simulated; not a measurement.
{"formula": "Fr4BiBr", "space_group": "C2/c", "property": "electric field gradients and quadrupole couplings", "method": {"name": "r²SCAN+rVV10", "program": "dft", "known_error": "In our tests on 74 crystals, 83 quadrupole couplings of various elements lay typically 10% from the measured ones, and within 25% four times in five, though small ones can be far off."}, "notes": ["The gradients are for atoms at rest. Vzz is the tensor's principal value of largest size. A coupling is the size of eQVzz/h, for the isotope's tabulated quadrupole moment Q (Stone, IAEA, INDC(NDS)-0833, 2021, and for Bi arXiv:2503.19488). A site's number counts its element's sites in the structure's order. The gradients are calculated with harder PAW data than usual, which can change the gradients at elements other than Bi by about a tenth.", "Spin–orbit coupling is left out, which can move the gradients at and beside Bi. In our tests it moved some heavy elements' by next to nothing, and Bi's in Bi₂Se₃ by over half.", "The remaining notes are on the crystal's structure and ground state.", "Nearly all the compounds of Fr from which the hull is built are copies of like elements' compounds, so a missing competing phase is likelier than usual."], "caution": "Some of these results are doubtful; see the notes after them.", "structure": {"cell": {"a": 11.153, "b": 16.873, "c": 7.788, "beta": 115.61}, "sites": [["Fr", "8f", 0.12, 0.1744, 0.086], ["Fr", "8f", 0.1984, 0.4346, 0.3129], ["Bi", "4e", 0, 0.6367, 0.25], ["Br", "4e", 0, -0.0061, 0.25]], "relaxed_in": "r²SCAN+rVV10", "starting_structure": "a guess, made by putting other elements into a known structure and scaling its cell"}, "values": {"sites": {"Fr1": {"Vzz_1e21_V_per_m2": 20.5, "asymmetry": 0.72}, "Fr2": {"Vzz_1e21_V_per_m2": -11.4, "asymmetry": 0.96}, "Bi": {"Vzz_1e21_V_per_m2": 20.6, "asymmetry": 0.39, "Vzz_axis": "at 57° to its shortest bond (to Fr)", "isotope": "209Bi", "quadrupole_coupling_size_MHz": 210, "highest_NQR_line_MHz": 34.6}, "Br": {"Vzz_1e21_V_per_m2": -6.32, "asymmetry": 0.04, "isotope": "79Br", "quadrupole_coupling_size_MHz": 47.1, "highest_NQR_line_MHz": 23.6}}}, "ground_state": {"method": "r²SCAN+rVV10", "program": "dft", "energy_above_hull_meV_per_atom": 46, "magnetic_order": "none"}, "notes_on_the_results": {"notes": ["By Löwdin's projections, Bi's p orbital along the axis of Vzz holds 1.52 electrons, and the two across it 1.55 each on average. These counts move charge from anions to cations, so they compare only between sites with like neighbours, and to about 0.03 electron. In our tests an imbalance of under 0.2 electron followed the gradient poorly.", "At Fr1, Fr2 and Br, a coarser mesh of k-points may change the gradient by up to a quarter, or by 0.04 × 10²¹ V/m² where it is small.", "Where the asymmetry is near 1, Vzz's sign and axis say little.", "The remaining notes are on the crystal's structure and ground state.", "The crystal's relaxation moved far from the starting structure.", "The ground state's bands, in r²SCAN+rVV10, touch or overlap only slightly, and that functional can close a real gap.", "Spin–orbit coupling takes the ground state's density of states at the Fermi level from 0.03 to 0.00 per eV per atom."]}, "run_times": {"this_property": ["r²SCAN+rVV10 single point with electric field gradients, 2 runs (12 atoms, 800 eV cutoff): 95 s (175 k-points) and 5.2 min (320 k-points) on 16 vCPUs.", "r²SCAN+rVV10 single point (12 atoms, 175 k-points): 53 s on 16 vCPUs (Intel Xeon).", "Together these used 2.0 vCPU-hours."]}}